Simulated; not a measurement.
{"formula": "Sr2Zr3O8", "space_group": "C2/m", "property": "Seebeck coefficient against doping and temperature", "of": {"carriers": "electrons"}, "method": {"name": "Boltzmann equation at a constant relaxation time, on r²SCAN's bands with spin–orbit coupling", "program": "The DFT code and BoltzTraP2 26.3.1", "known_error": "In our only tests with gaps over 1 eV in r²SCAN, on three oxides and TiCoSb, whose gaps reach 2.2 eV, it fell short of all 14 measured coefficients, typically by a third."}, "notes": ["BoltzTraP2 interpolated the bands from 196 k-points that symmetry leaves distinct, and misses further points near the edges by about 1 meV.", "Each mass is that of one parabolic band with as many electrons and the same conductivity or Seebeck coefficient.", "The values without an axis are for grains of all orientations side by side. In so low a symmetry the axes are the conductivity's principal ones, which are found anew at each doping and temperature.", "While one sign of carrier conducts, the coefficient depends on how the relaxation time changes with energy, and not on its length. The second set of values has scattering in proportion to the density of states, which in doped crystals missed measurements by more, nearly always falling short, and sometimes had the wrong sign.", "Doping only moves the Fermi level in the static crystal's bands, which is crude at 10²¹ per cm³. Phonon drag and polarons are left out, and whether the crystal can be so doped or so heated isn't calculated.", "The remaining notes are on the crystal's structure and ground state.", "The gap in r²SCAN is typically 20 to 30% too narrow, by our tests."], "caution": "Some of these results are doubtful; see the notes after them.", "structure": {"cell": {"a": 11.857, "b": 6.581, "c": 5.492, "beta": 110.93}, "sites": [["Sr", "4i", 0.2801, 0, 0.842], ["Zr", "2a", 0, 0, 0], ["Zr", "4h", 0, 0.2631, 0.5], ["O", "4i", 0.0966, 0, 0.4079], ["O", "4i", 0.3972, 0, 0.5465], ["O", "8j", 0.1037, 0.2163, 0.8916]], "relaxed_in": "r²SCAN", "starting_structure": "a guess, made by putting other elements into a structure that a learned potential had relaxed, and scaling its cell"}, "values": {"net_doping_per_cm3": [1e+18, 1e+19, 1e+20, 1e+21], "seebeck_coefficient_microvolt_per_K": {"300 K": [-549, -353, -169, -54], "600 K": [-649, -451, -259, -106], "900 K": [-712, -514, -319, -149]}, "seebeck_coefficient_with_scattering_by_density_of_states_microvolt_per_K": {"300 K": [-494, -298, -122, -16], "600 K": [-583, -385, -194, -42], "900 K": [-637, -439, -245, -78]}, "seebeck_coefficient_by_axis_microvolt_per_K": {"best conducting": {"300 K": [-549, -352, -169, -45], "600 K": [-641, -443, -250, -84], "900 K": [-693, -494, -298, -182]}, "second": {"300 K": [-558, -361, -178, -70], "600 K": [-671, -474, -283, -138], "900 K": [-746, -548, -354, -120]}, "third": {"300 K": [-532, -335, -149, -32], "600 K": [-616, -418, -225, -82], "900 K": [-674, -476, -282, -118]}}, "conductivity_over_relaxation_time_1e18_per_ohm_m_s": {"300 K": [0.021, 0.21, 2.1, 18], "600 K": [0.019, 0.19, 1.9, 16], "900 K": [0.018, 0.17, 1.7, 15]}, "conductivity_over_relaxation_time_by_axis_1e18_per_ohm_m_s": {"best conducting": {"300 K": [0.035, 0.35, 3.5, 29], "600 K": [0.032, 0.32, 3.1, 25], "900 K": [0.027, 0.27, 2.6, 21]}, "second": {"300 K": [0.019, 0.19, 2.0, 20], "600 K": [0.02, 0.2, 2.0, 21], "900 K": [0.021, 0.21, 2.1, 21]}, "third": {"300 K": [0.0086, 0.085, 0.79, 3.8], "600 K": [0.0065, 0.065, 0.61, 3.7], "900 K": [0.0049, 0.049, 0.47, 3.3]}}, "fermi_level_above_the_conduction_band_bottom_eV": {"300 K": [-0.1, -0.04, 0.04, 0.2], "600 K": [-0.26, -0.14, -0.01, 0.18], "900 K": [-0.44, -0.26, -0.08, 0.15]}, "conductivity_mass_in_electron_masses": {"300 K": [1.3, 1.3, 1.4, 1.6], "600 K": [1.4, 1.4, 1.5, 1.7], "900 K": [1.6, 1.6, 1.6, 1.9]}, "seebeck_mass_in_electron_masses": {"300 K": [1.5, 1.5, 1.6, 1.8], "600 K": [1.7, 1.7, 1.7, 1.9], "900 K": [1.8, 1.8, 1.8, 2.0]}, "highest_power_factor_over_relaxation_time_1e10_W_per_m_K2_s": {"300 K": 6.2, "600 K": 19, "900 K": 34}, "doping_at_that_power_factor_per_cm3": {"300 K": 2e+20, "600 K": 8e+20, "900 K": 1e+21}, "seebeck_coefficient_at_that_power_factor_microvolt_per_K": {"300 K": -121, "600 K": -118, "900 K": -149}, "gap_of_these_bands_eV": 4.43}, "ground_state": {"method": "r²SCAN", "program": "dft", "energy_above_hull_meV_per_atom": 62, "magnetic_order": "none"}, "notes_on_the_results": {"notes": ["The bands have a gap of 4.43 eV, against a gap of 4.43 eV without spin–orbit coupling.", "Within 0.3 eV of their bottom, the conduction bands have minima at the zone-boundary point k = (0, 0, 0.5) (one valley) and at Γ (one valley, 0.25 eV higher). Here k is in the reciprocal axes of the conventional cell. Valleys with a barrier of under 15 meV between them count as one.", "The highest power factor is sought among the dopings of 10¹⁷ to 10²¹ per cm³ that give the coefficient the carriers' own sign, and leave the Fermi level within 0.5 eV of the gap. At 900 K it is still rising at one of those limits."]}, "run_times": {"this_property": ["r²SCAN+SOC single point with band energies, 2 runs (13 atoms, 48 k-points): 16 s (bands at 67 k-points) and 35 s (bands at 169 k-points) on 16 vCPUs (AMD EPYC).", "BoltzTraP2, band interpolation and Boltzmann transport (13 atoms, 14 bands, 196 irreducible k-points): 6 s on 4 vCPUs (AMD EPYC).", "BoltzTraP2, band interpolation and search for valleys (13 atoms, 14 bands, 196 irreducible k-points): 3 s on 4 vCPUs (AMD EPYC).", "Together these used 14 vCPU-minutes."]}}